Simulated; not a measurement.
{"formula": "Hg3In4Cl4", "space_group": "Amm2", "property": "effective masses", "method": {"name": "r²SCAN+rVV10 without spin–orbit coupling or phonons, as the bare bands' conductivity masses, averaged over each edge's carriers at 300 K", "program": "The DFT code and BoltzTraP2 26.3.1", "known_error": "In our tests against HSE06 with spin–orbit coupling, r²SCAN's mean masses were 8% off for the electrons of 12 semiconductors and 13% off for the holes of nine, which were mostly too light."}, "notes": ["A carrier's mass is the harmonic mean over directions.", "The distance to the next band is the least at one k-point, among the states within 0.1 eV of the edge.", "Spin–orbit coupling on its heavy atoms can change the masses markedly.", "Coordinates of k are in the reciprocal axes of the conventional cell.", "The remaining notes are on the crystal's structure and ground state.", "With spin–orbit coupling a gap in r²SCAN+rVV10 is usually too narrow, so it needn't be nearer the real one than the gap without."], "caution": "Some of these results are doubtful; see the notes after them.", "structure": {"cell": {"a": 10.042, "b": 4.947, "c": 12.344}, "sites": [["Hg", "2a", 0, 0, 0], ["Hg", "4c", 0.3251, 0, 0.0819], ["In", "2a", 0, 0, 0.668], ["In", "2b", 0.5, 0, 0.6817], ["In", "4c", 0.2378, 0, 0.4289], ["Cl", "2a", 0, 0, 0.289], ["Cl", "2b", 0.5, 0, 0.3378], ["Cl", "4c", 0.249, 0, 0.7946]], "relaxed_in": "r²SCAN+rVV10", "starting_structure": "a calculated one from the Alexandria database"}, "values": {"electron_mass_mₑ": 0.29, "electron_masses_by_direction_mₑ": {"along a": 0.15, "along b": 0.38, "along c": 1.1}, "electron_density_of_states_mass_mₑ": 0.59, "effective_density_of_conduction_states_at_300_K_per_cm3": 1.1e+19, "conduction_bottom_at": "near k = (0.5, 0.44, 0)", "distance_to_the_next_conduction_band_eV": 0.6, "hole_mass_mₑ": 0.67, "hole_masses_by_direction_mₑ": {"along b": 0.27, "along c": 2.0, "along a": 3.0}, "hole_density_of_states_mass_mₑ": 1.7, "effective_density_of_valence_states_at_300_K_per_cm3": 5.5e+19, "valence_top_at": "near k = (0.19, 0, 0)", "distance_to_the_next_valence_band_eV": 0.04}, "ground_state": {"method": "r²SCAN+rVV10", "program": "dft", "energy_above_hull_meV_per_atom": 55, "magnetic_order": "none"}, "notes_on_the_results": {"notes": ["HSE06 puts the valence top at Γ, so the holes' masses may differ from these.", "The remaining notes are on the crystal's structure and ground state.", "At its size, the gap in r²SCAN+rVV10 is typically 20 to 40% too narrow, by our tests, and can be under half the real one."]}, "run_times": {"this_property": ["r²SCAN+rVV10 single point with band energies, 6 runs (11 atoms, 80 k-points): from 6 s (bands at 42 k-points) to 44 s (bands at 320 k-points) on 16 vCPUs, summing to 2.7 min.", "r²SCAN+rVV10 single point with band energies (11 atoms, 80 k-points, bands at 2 k-points): 25 s on 4 vCPUs (Intel Xeon).", "BoltzTraP2, band interpolation and Boltzmann transport (11 atoms, 4 bands, 720 irreducible k-points): 18 s on 4 vCPUs (AMD EPYC).", "Together these used 46 vCPU-minutes."]}}